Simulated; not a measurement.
{"formula": "La2Ni2O5", "space_group": "C2/c", "property": "lattice thermal conductivity", "of": {"temperature_K": 300}, "method": {"name": "the phonons' Boltzmann equation with three-phonon, four-phonon and isotope scattering but none by spins, and wave-like tunnelling between branches, on forces from r²SCAN+U", "program": "The DFT code, phono3py 4.13 and FourPhonon 1.3, with our own scripts for the force constants", "known_error": "In our test of r²SCAN near 300 K on 44 crystals that are bonded in three dimensions, it lay typically 13% above single crystals' measured values and 50% above polycrystals', and one in ten was off by a factor of 2. None of those was a metal or a magnet, or held hydrogen."}, "notes": ["The crystal is taken as perfectly ordered, and any mixing of its elements on one kind of site, as in a solid solution, would usually lower the conductivity, and greatly if their masses differ widely.", "The conductivity is a mean over directions, for the perfect lattice as it is at 0 K, whether or not that survives to this temperature.", "The force constants were fitted to the forces in 78 randomly displaced supercells, with Born charges found by perturbation theory with PBEsol+U, on the crystal as relaxed in that, with a U of 6.2 eV on Ni.", "The forces are those of the antiferromagnetic state that was calculated, at 0 K. Heat that the spins carry is left out, and so is their scattering of phonons. That scattering would lower the lattice's part, above all where the spins are disordered. In our test at 300 K, MnF₂, MnO and MnTe, and NiO and Fe₂O₃ with a U, came out at 0.7 to 1.4 times their measured conductivities, but Cr₂O₃ at 3.4 times.", "The strongest bonds set the cubic forces' share, which says little of a loosely held atom.", "The carriers' medians are weighted by the heat that each mode carries, and that of the free path needn't be the product of the other two. These medians follow whichever modes still carry the heat, so more scattering can raise them.", "Branches are counted from the lowest at each wavevector.", "The phonons' mesh has 350 wavevectors, and a listed mode's share of the heat is that of all its equivalent wavevectors together. The modes nearest Γ also stand for the longer waves that the mesh misses, so their shares, and those of the lowest frequencies, depend on the mesh.", "Tunnelling between branches is in the conductivity, and is left out of the shares of the heat and of the medians.", "The grains' walls are taken to scatter every phonon. The values by axis within one grain have the bulk crystal's tunnelling.", "An element's sites are numbered in the order in which the structure lists them.", "The heat capacity and the diffusivity too are the vibrations' alone.", "Wavevectors q are in the reciprocal axes of the conventional cell.", "The remaining notes are on the crystal's structure and ground state.", "In our tests on oxides of divalent Mn or Ni, the gap in r²SCAN with a U was mostly too narrow, by up to 1.8 eV.", "r²SCAN+U can choose the wrong magnetic order, or give one to a crystal that really has none."], "caution": "The crystal's structure or ground state is in some doubt; see the notes after the results.", "structure": {"cell": {"a": 7.837, "b": 7.805, "c": 7.513, "beta": 94.45}, "sites": [["La", "8f", 0.2483, 0.238, 0.2493], ["Ni", "4a", 0, 0, 0], ["Ni", "4b", 0, 0.5, 0], ["O", "4e", 0, 0.5561, 0.25], ["O", "8f", 0.0316, 0.2329, 0.4563], ["O", "8f", 0.2317, 0.0364, 0.9752]], "relaxed_in": "r²SCAN+U (U = 2.4 eV on Ni)", "starting_structure": "a calculated one from the Materials Project"}, "values": {"conductivity_W_per_m_K": 2.9, "conductivity_by_axis_W_per_m_K": {"a": 3.4, "b": 2.4, "c": 3.0}, "isotopically_pure_conductivity_W_per_m_K": 2.9, "conductivity_in_100_nm_grains_W_per_m_K": 2.3, "conductivity_by_axis_within_one_100_nm_grain_W_per_m_K": {"a": 2.6, "b": 1.8, "c": 2.4}, "frequency_below_which_heat_is_carried_in_100_nm_grains_cm-1": {"50%": 61, "90%": 260}, "percent_of_heat_by_the_lowest_three_branches_in_100_nm_grains": 60, "lattice_thermal_diffusivity_mm2_per_s": 1.1, "isochoric_heat_capacity_MJ_per_m3_K": 2.67, "heat_carriers": {"median_free_path_nm": 20, "median_speed_km_per_s": 2.7, "median_lifetime_ps": 6.4, "percent_of_heat_capacity_that_carries_half_the_heat": 0.59}, "frequency_below_which_heat_is_carried_cm-1": {"50%": 51, "90%": 203}, "percent_of_heat_by_frequency_cm-1": {"0 to 50": 49, "50 to 100": 30, "100 to 150": 6, "150 to 200": 4, "200 to 250": 2, "250 to 300": 1, "300 to 350": 1, "350 to 400": 1, "over 400": 4}, "percent_of_heat_by_branch": {"1": 18, "2": 33, "3": 19, "4": 4, "5": 4, "6": 3, "7 to 54": 20}, "modes_that_carry_the_most_heat": [{"branch": 2, "at": "q = (1/5, 0, 0)", "equivalent_wavevectors": 2, "frequency_cm-1": 27, "speed_km_per_s": 3.0, "lifetime_ps": 65, "percent_of_heat": 5.2}, {"branch": 2, "at": "q = (0, 1/5, 0)", "equivalent_wavevectors": 2, "frequency_cm-1": 26, "speed_km_per_s": 2.9, "lifetime_ps": 64, "percent_of_heat": 4.9}, {"branch": 3, "at": "q = (0, 0, 1/7)", "equivalent_wavevectors": 2, "frequency_cm-1": 38, "speed_km_per_s": 5.7, "lifetime_ps": 25, "percent_of_heat": 4.8}, {"branch": 3, "at": "q = (1/5, 0, 0)", "equivalent_wavevectors": 2, "frequency_cm-1": 53, "speed_km_per_s": 5.9, "lifetime_ps": 11, "percent_of_heat": 3.2}, {"branch": 3, "at": "q = (0, 1/5, 0)", "equivalent_wavevectors": 2, "frequency_cm-1": 44, "speed_km_per_s": 4.8, "lifetime_ps": 14, "percent_of_heat": 2.8}, {"branch": 2, "at": "q = (1/5, 0, −1/7)", "equivalent_wavevectors": 2, "frequency_cm-1": 30, "speed_km_per_s": 3.8, "lifetime_ps": 24, "percent_of_heat": 2.5}, {"branch": 2, "at": "q = (0, 1/5, 1/7)", "equivalent_wavevectors": 4, "frequency_cm-1": 33, "speed_km_per_s": 3.3, "lifetime_ps": 16, "percent_of_heat": 2.3}, {"branch": 1, "at": "q = (0, 1/5, 1/7)", "equivalent_wavevectors": 4, "frequency_cm-1": 29, "speed_km_per_s": 2.8, "lifetime_ps": 18, "percent_of_heat": 1.9}], "heat_capacity_weighted_anharmonic_linewidth_percent_of_frequency": 3.8, "cubic_forces_at_classical_thermal_displacements_percent_of_harmonic": 16, "four_phonon_percent_of_heat_carrying_phonons_scattering": 9, "tunnelling_percent_of_conductivity": 17}, "ground_state": {"method": "r²SCAN+U", "program": "dft", "energy_above_hull_meV_per_atom": 92, "magnetic_order": "antiferromagnetic"}, "notes_on_the_results": {"notes": ["The conductivity would be 8% higher without four-phonon scattering, and 1% lower in the relaxation-time approximation.", "Our own correction for the longest sound waves, which phono3py's mesh samples poorly, gives 15% of the conductivity.", "Tunnelling isn't calculated again for the mean values without four-phonon scattering, with one isotope of each element and in grains, but is held at 0.51 W/(m K).", "By the fitted force constants, the lowest optical mode at Γ is 65 cm⁻¹, moving the atoms mostly along c, with 93% of its kinetic energy on La; and the lowest mode of the waves that double the cell, at q = (0, 0, 1/2), is 34 cm⁻¹, with 63% of its kinetic energy on La, 20% on O (11% on O3) and 16% on Ni. Under 40 cm⁻¹ the fit can be off by tens of cm⁻¹, and can hide a weak instability.", "A separate calculation of its harmonic spectrum, by frozen waves, found no imaginary mode at its own wavevectors.", "The remaining notes are on the crystal's structure and ground state.", "Another structure of this formula, one from the Materials Project in space group Ima2, lies 15 meV per atom below the crystal."]}, "run_times": {"this_property": ["Drawing of randomly displaced supercells: 2 s on 4 vCPUs (AMD EPYC).", "r²SCAN+U single point, 82 runs (spin-polarised): from 25 s (54 atoms, 6 k-points) to 1.9 min (90 atoms, 2×2×2 k-mesh) on 16 vCPUs (AMD EPYC), summing to 75 min.", "PBEsol+U single point, 4 runs (18 atoms, spin-polarised): from 13 s (30 k-points, light settings) to 20 s (45 k-points) on 4 vCPUs (AMD EPYC), summing to 65 s.", "PBEsol+U single point (18 atoms, 192 k-points, spin-polarised): 41 s on 16 vCPUs (AMD EPYC).", "PBEsol+U search for the lowest filling of the orbitals, 2 runs (18 atoms, 16 k-points, spin-polarised, light settings): 14 to 69 s each on 4 vCPUs (AMD EPYC).", "PBEsol+U relaxation (18 atoms, 45 k-points, spin-polarised, 6 steps): 15 s on 16 vCPUs (AMD EPYC).", "PBEsol+U single point with band energies, 3 runs (18 atoms, 192 k-points, spin-polarised): from 24 s (bands at 30 k-points) to 30 s (bands at 58 k-points) on 16 vCPUs (AMD EPYC), summing to 79 s.", "PBEsol+U DFPT permittivity and Born charges with their ground state (18 atoms, 72 k-points, 288-point k-mesh for the field's response in a reduced basis, spin-polarised): 5.7 min on 32 vCPUs (AMD EPYC).", "phono3py and FourPhonon, phonon Boltzmann transport with three-phonon scattering and randomly sampled four-phonon processes, after a fit of force constants to given forces (18 atoms, 350 three-phonon q-points): 8.0 min on 16 vCPUs (AMD EPYC).", "Together these used 26 vCPU-hours."]}}